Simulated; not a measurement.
{"formula": "Na3Bi2InS6", "space_group": "C2/m", "property": "relaxed structure and formation energy", "method": {"name": "r²SCAN", "program": "dft", "known_error": "On compounds other than oxides and halides in our tests, it missed measured formation enthalpies by 0.06 eV per atom and volumes by 1.6% on average. Its competing phases and elements may have used any of our builds. Put on one zero, their energies agreed within 0.13 meV per atom in nine of ten, but about one magnetic run in fifty ended in another state."}, "notes": ["A learned potential took the relaxation's first steps, and DFT finished it. No distortion of lower symmetry was looked for, except any that an order of spins or orbitals brings, so the crystal may be unstable against one.", "The values with spin–orbit coupling rest on a further run, with no atom moved. All the others leave it out. In our tests on four compounds of Pb, formation energies lay 0.12 eV per atom below measured enthalpies on average without the coupling, and 0.03 below with it.", "The hull is built from a list of measured and predicted phases of these elements, in the same method. Most of those were relaxed by a learned potential and then loosely by DFT, which in a few left the potential's cell as it was.", "Without spin–orbit coupling, which lowers free atoms of Tl, Pb, Bi and Po, the cohesive energy is too high.", "A label such as Na1 counts that element's sites, in the structure's order.", "Our list of phases has no other structure of this formula, so none was compared.", "Without spin–orbit coupling, the gap in r²SCAN of a compound of Pb, Bi or Po can be far wider than the real one, as it is in PbTe and Bi₂Te₃.", "With spin–orbit coupling a gap in r²SCAN is usually too narrow, so it needn't be nearer the real one than the gap without."], "structure": {"cell": {"a": 6.888, "b": 11.943, "c": 7.091, "beta": 108.96}, "sites": [["Na", "2a", 0, 0, 0], ["Na", "4g", 0, 0.3304, 0], ["Bi", "4h", 0, 0.1664, 0.5], ["In", "2d", 0, 0.5, 0.5], ["S", "4i", 0.2616, 0, 0.7301], ["S", "8j", 0.2359, 0.3419, 0.7325]], "relaxed_in": "r²SCAN", "before_relaxation": {"source": "a calculated one from the Alexandria database", "space_group": "C2/m", "cell": {"a": 6.928, "b": 12.015, "c": 7.163, "beta": 108.88}, "sites": [["Na", "2a", 0, 0, 0], ["Na", "4g", 0, 0.3306, 0], ["Bi", "4h", 0, 0.1664, 0.5], ["In", "2d", 0, 0.5, 0.5], ["S", "4i", 0.2608, 0, 0.7291], ["S", "8j", 0.2358, 0.3416, 0.7313]]}}, "values": {"formation_energy_eV_per_atom": -0.945, "energy_above_hull_meV_per_atom": 10, "cohesive_energy_eV_per_atom": 3.27, "band_gap_eV": 2.0, "gap_is_direct": false, "least_direct_gap_eV": 2.33, "density_g_per_cm3": 4.78, "volume_Å3_per_atom": 22.99, "magnetic_order": "none", "formation_energy_with_spin_orbit_eV_per_atom": -0.884, "band_gap_with_spin_orbit_eV": 1.57, "least_direct_gap_with_spin_orbit_eV": 1.79, "dimensions_of_bonding": 3, "is_polar": false, "nearest_neighbours_Å": {"In–S": 2.66, "Bi–S": 2.82, "Na–S": 2.87}, "neighbours": {"Na1": "6 S (4 at 2.87 and 2 at 3.02 Å) [NaS₆ octahedron, angles 82 to 98°]", "Na2": "6 S (2 at 2.87, 2 at 2.90 and 2 at 2.98 Å) [NaS₆ octahedron, angles 81 to 95°]", "Bi": "6 S (2 at 2.82 and 4 at 2.83 Å) [BiS₆ octahedron, angles 84 to 93°]", "In": "6 S (2 at 2.66 and 4 at 2.68 Å) [InS₆ octahedron]", "S1": "1 In at 2.66 Å, 2 Bi at 2.82 Å and 3 Na (2 at 2.90 and 1 at 3.02 Å)", "S2": "1 In at 2.68 Å, 2 Bi at 2.83 Å and 3 Na (2 at 2.87 and 1 at 2.98 Å)"}, "shortest_distances_of_other_pairs_Å": {"Na–Na": 3.94, "Bi–Bi": 3.97, "Bi–In": 3.98}, "lowest_mixture_of_other_formulas": [{"formula": "NaBiS2", "space_group": "R-3m", "share_of_atoms": 0.667, "formation_energy_eV_per_atom": -0.878, "structure_is_from": "the Materials Project"}, {"formula": "NaInS2", "space_group": "R-3m", "share_of_atoms": 0.333, "formation_energy_eV_per_atom": -1.107, "structure_is_from": "the Materials Project"}], "energy_above_that_mixture_meV_per_atom": 10}, "notes_on_the_results": {"notes": ["Through its 6 S, each Na shares edges with 6 Na, 4 Bi and 2 In, and corners with 4 Bi and 2 In. Through its 6 S, Bi shares edges with 6 Na, 3 Bi and 3 In, and corners with 6 Na. Through its 6 S, In shares edges with 6 Na and 6 Bi, and corners with 6 Na.", "The formation energy is relative to bcc Na, rhombohedral Bi, tetragonal In and orthorhombic S₈.", "No moments survive from a start with parallel spins.", "The band gap is indirect, from the zone-boundary point k = (0, 1, 0) to a point near k = (0.35, 1, −0.38). The least direct gap lies at a point near k = (0.02, 0, 0.24). Here k is in the reciprocal axes of the conventional cell."]}, "run_times": {"relaxation_and_ground_state": ["The learned potential PET-MAD, first guess at the structure, which DFT may not use (12 atoms): 13 s on 4 vCPUs (AMD EPYC).", "r²SCAN single point, 3 runs (12 atoms): from 6 s (3×3×3 k-mesh) to 27 s (160 k-points) on 4 vCPUs, summing to 54 s.", "r²SCAN relaxation (12 atoms, 36 k-points, 4 steps): 10 s on 4 vCPUs (AMD EPYC).", "r²SCAN single point with band energies (12 atoms, 36 k-points, bands at 65 k-points): 9 s on 16 vCPUs (AMD EPYC).", "r²SCAN single point with band energies (12 atoms, 36 k-points, bands at 27 k-points): 24 s on 4 vCPUs (Intel Xeon).", "r²SCAN+SOC single point with band energies, 2 runs (12 atoms, 3×3×3 k-mesh): 8 s (bands at 11 k-points) and 8 s (with a search for the band edges over many further k-points) on 16 vCPUs (AMD EPYC).", "Together these used 13 vCPU-minutes."]}}